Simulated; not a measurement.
{"formula": "MgCoIr", "space_group": "Imma", "property": "magnetic ground state among collinear orders", "method": {"name": "r²SCAN", "program": "dft", "known_error": "On metals of V to Ni other than oxides and halides in our tests, it told rightly whether a magnet has a net moment or is an antiferromagnet in 82 of 96, made strong magnets' net moments 14% too large on average, and gave moments to 13 of 22 that have no magnetic order. Its competing phases and elements may have used any of our builds. Put on one zero, their energies agreed within 0.13 meV per atom in nine of ten, but about one magnetic run in fifty ended in another state."}, "notes": ["The moments are spins alone, and a site's is that within a sphere whose radius is about 0.4 of its atom's shortest bond.", "The values with spin–orbit coupling rest on a further run, with no atom moved and the spins started along c. All the others leave it out.", "r²SCAN puts the magnetic metals Cr, Fe and Co too low in energy beside many of their compounds, so one that has been made can seem unstable, most of all where that element is among its competing phases.", "Plain r²SCAN's moments in the antiferromagnetic metals that we tested were about right where the measured ones are large, but 1 to 2 μB too high where those are about 2 μB or less. Plain r²SCAN also gives moments, small or large, to many metals that have no magnetic order."], "caution": "Some of these results are doubtful; see the notes after them.", "values": {"magnetic_order": "antiferromagnetic", "kind_of_order_is_decided_in_this_method": true, "net_moment_μB_per_formula_unit": 0.0, "site_moments_μB": {"Co": [1.72, -1.72]}, "with_spin_orbit": {"sizes_of_spin_moments_μB": {"Co": 1.71}}, "without_it_on_the_same_k_points": {"sizes_of_spin_moments_μB": {"Co": 1.71}}, "list_of_orders": [{"order": "the ground state's order (spins opposed in all of the Co–Co pairs at 2.46 Å and all at 4.31 Å)", "energy_meV_per_magnetic_atom": -30}, {"order": "parallel spins", "energy_meV_per_magnetic_atom": 0}, {"order": "spins opposed in half of the Co–Co pairs at 2.46 Å and half at 4.31 Å", "energy_meV_per_magnetic_atom": 19.4}, {"order": "spins opposed in all of the Co–Co pairs at 2.46 Å and none at 4.31 Å", "energy_meV_per_magnetic_atom": 23}]}, "structure": {"cell": {"a": 4.929, "b": 5.309, "c": 6.791}, "sites": [["Mg", "4e", 0, 0.25, 0.6274], ["Co", "4c", 0.25, 0.25, 0.25], ["Ir", "4a", 0, 0, 0]], "relaxed_in": "r²SCAN", "starting_structure": "a calculated one from the Alexandria database"}, "ground_state": {"method": "r²SCAN", "program": "dft", "energy_above_hull_meV_per_atom": 78}, "notes_on_the_results": {"notes": ["By their coarse meshes of k-points, the list's energies can be several meV off.", "Spins are opposed in all of the Co–Co pairs at 2.46 Å. The spins form alternating (101) layers, 2.0 Å apart.", "This is the lowest state found from 18 collinear starts. The list's distances and energies, per Co, are from rougher runs with fewer k-points, on one structure close to the final one. With the two compared states relaxed and with the full k-points, this state lies 13.6 meV per Co below parallel spins. The list leaves out further states, from +44 up."]}}